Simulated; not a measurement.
{"formula": "HfCr2CP", "space_group": "Cmcm", "property": "magnetocrystalline anisotropy and orbital moments", "method": {"name": "r²SCAN with spin–orbit coupling, in the projected form, by second variation, summed by tetrahedra, without the spins' canting", "program": "dft", "known_error": "On 20 ferromagnetic metals in our tests, given their measured structures and orders, it had the measured easy direction for 16 and the anisotropy constant within a factor of two for 10, but another order can reverse its sign. r²SCAN has no unique form for spins that can tilt. On 60 random magnets with small cells, in the DFT code but with smearing, older PAW data and coarser k-meshes, the spin–orbit part in its multicollinear form, which we trust less, differed from the projected form's by a median of 21%, and had the other sign for 6."}, "notes": ["In the calculated order, spins are opposed in half of the Cr–Cr pairs at 2.53 Å and in half at 2.58 Å. The real crystal's pattern can be another.", "With so heavy an element, second variation can be a third off a self-consistent result.", "The anisotropy is for 0 K, and includes the dipolar energy. We haven't tested the orbital moments against measurements.", "The remaining notes are on the crystal's structure and ground state.", "r²SCAN puts the magnetic metals Cr, Fe and Co too low in energy beside many of their compounds, so one that has been made can seem unstable, most of all where that element is among its competing phases.", "r²SCAN can give a metal moments that are too large, or that the real one lacks, and can choose the wrong order."], "caution": "Some of these results are doubtful; see the notes after them.", "values": {"anisotropy_constant_MJ_per_m3": 0.069, "anisotropy_energy_meV_per_magnetic_atom": 0.013, "easy_axis": "[0 1 0.19]", "hard_axis": "a", "direction_is_clear_of_the_k_point_error": false, "spin_magnetisation_T": 0.13, "orbital_moments_μB": {"spins along [0 1 0.19]": {"Hf": -0.004, "Cr": 0.004}, "spins along [0 −0.08 1]": {"Hf": -0.002, "Cr": 0.001}}}, "structure": {"cell": {"a": 3.462, "b": 10.548, "c": 6.811}, "sites": [["Hf", "4c", 0, 0.4614, 0.25], ["Cr", "8f", 0, 0.1717, 0.0606], ["C", "4a", 0, 0, 0], ["P", "4c", 0, 0.7416, 0.25]], "relaxed_in": "r²SCAN", "starting_structure": "a calculated one from the Alexandria database"}, "ground_state": {"method": "r²SCAN", "program": "dft", "energy_above_hull_meV_per_atom": 133, "magnetic_order": "ferrimagnetic", "kind_of_order_is_decided_in_this_method": false}, "notes_on_the_results": {"notes": ["Spin–orbit coupling is added to the collinear state by second variation. In r²SCAN the spin moments within atomic spheres are Cr −1.31 to 1.07; C 0.01 and −0.06 μB.", "The easiest direction comes out as [0 1 0.19]. Spins along [0 −0.08 1] cost 0.0134 meV per magnetic atom more, and along a, the hardest, 0.0318. The barrier between the first two is K = 0.069 MJ/m³, to within about 0.051 from the k-points and how they are summed. K is too near its error, so which direction is easier isn't settled. The order has less symmetry than the crystal, and these directions are for one of its domains.", "In meV per magnetic atom, the energy along [0 −0.08 1] less that along [0 1 0.19] is made of +0.0214 from spin–orbit coupling in second variation with smearing, −0.0048 from removing the smearing and −0.0032 from the dipolar fields between the atoms (without a sample's shape). Half the change in each element's spin–orbit energy is Hf +0.0136, Cr +0.0110, C +0.0001, P −0.0006. That splits what two elements cause together equally between them, and would add up to the first part if second order were exact.", "Orbital moments are means over a site's atoms, projected on orthogonalised (Löwdin) atomic orbitals, in second variation, and positive where parallel to the atom's spin.", "The anisotropy field 2|K|/M would be 1.36 T and the hardness 2.30, but no field, magnetic hardness or energy product is given as a value, since K's sign isn't settled.", "The dipolar part is summed over the spin density of the run without spin–orbit coupling. It leaves out each atom's field on itself, taking an atom to be all the points that lie nearest to it. With touching spheres as the atoms, it would be −0.0043 meV per magnetic atom, in place of −0.0032.", "In its projected form, r²SCAN sees the spin density only along the direction that is being tested, so a tilt of the spins away from that direction has no exchange field. Symmetry lets the spins cant when they lie along some of these directions. The projected form leaves out the energy of that canting, which can exceed the whole anisotropy, and reverse its sign.", "The finest k-mesh has 8,748 points. The directions' energies are summed on it by tetrahedra, which have no smearing but converge more slowly with the k-mesh. The density, the spin and orbital moments and the elements' shares have a Gaussian smearing of 0.1 eV. The PAW data and the cutoff, of 528 eV, are the defaults of the DFT code.", "The remaining notes are on the crystal's structure and ground state.", "The magnetic order is undecided, since the lowest states are too close to rank with confidence.", "In its magnetic order, a distortion shifts atoms by up to 0.04 Å, which is averaged out in the structure that is given."]}, "run_times": {"this_property": ["r²SCAN single point (10 atoms, 324 k-points, spin-polarised): 30 s on 8 vCPUs (Intel Xeon).", "NumPy and SciPy, dipolar sum over the spin density: 3 s on 8 vCPUs (Intel Xeon).", "r²SCAN single point with force-theorem magnetic anisotropy, continued from the converged state, 2 runs (10 atoms, 324 k-points, spin-polarised): 6.2 min (2,592-point k-mesh for the non-self-consistent bands) and 16 min (8,748-point k-mesh for the non-self-consistent bands) on 8 vCPUs (Intel Xeon).", "Together these used 3.0 vCPU-hours."]}}